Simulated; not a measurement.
{"formula": "Y2ScSnC", "space_group": "P4/mmm", "property": "Bader charges", "method": {"name": "r²SCAN, with Bader's analysis of the density", "program": "our DFT code", "known_error": "In our tests on over 100 crystals, our DFT code's and VASP's mean charges of an element differed by 0.01 e in the median, and by about 0.3 e at most, in perchlorates, where our DFT code's match a calculation with all the electrons."}, "notes": ["A Bader charge is not an oxidation state: in a salt it's usually smaller, and in an alloy it also counts how the atoms share the space.", "Our own script averages the atoms' charges, and gives any maximum of the density on a bond between two like atoms of a non-metal or metalloid to those atoms.", "Electrons between the atoms, as in an electride, count as an atom's unless the density has a maximum there.", "The values leave out spin–orbit coupling."], "structure": {"cell": {"a": 4.881, "c": 4.569}, "sites": [["Y", "2e", 0, 0.5, 0.5], ["Sc", "1a", 0, 0, 0], ["Sn", "1c", 0.5, 0.5, 0], ["C", "1b", 0, 0, 0.5]], "relaxed_in": "r²SCAN", "starting_structure": "a calculated one from the Alexandria database"}, "values": {"mean_charges_e": {"Y": 1.59, "Sc": 1.5, "Sn": -2.27, "C": -2.4}, "mean_basin_volumes_Å3": {"Y": 16.4, "Sc": 12.8, "Sn": 44.1, "C": 19.1}}, "ground_state": {"method": "r²SCAN", "program": "our DFT code", "energy_above_hull_meV_per_atom": 19, "magnetic_order": "none"}, "run_times": {"this_property": ["Our DFT code, r²SCAN single point with Bader charges (5 atoms, 784 k-points): 9 s on 4 vCPUs (AMD EPYC)."]}}